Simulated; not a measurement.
{"formula": "KCu2SeS", "space_group": "I4mm", "property": "relaxed structure and formation energy", "method": {"name": "r²SCAN", "program": "dft", "known_error": "On compounds other than oxides and halides in our tests, it missed measured formation enthalpies by 0.06 eV per atom and volumes by 1.6% on average. Its competing phases and elements may have used any of our builds. Put on one zero, their energies agreed within 0.13 meV per atom in nine of ten, but about one magnetic run in fifty ended in another state."}, "notes": ["A learned potential took the relaxation's first steps, and DFT finished it. No distortion of lower symmetry was looked for, except any that an order of spins or orbitals brings, so the crystal may be unstable against one.", "The hull is built from a list of measured and predicted phases of these elements, in the same method. Most of those were relaxed by a learned potential and then loosely by DFT, which in a few left the potential's cell as it was.", "In our tests the cohesive energies of 22 transition metals missed by 0.4 eV per atom on average, and a compound carries its elements' errors in proportion.", "The states at the Fermi level are averaged over about 0.1 eV.", "The formation energy is relative to bcc K, fcc Cu, trigonal Se and orthorhombic S₈.", "Our list of phases has no other structure of this formula, so none was compared."], "structure": {"cell": {"a": 3.84, "c": 13.725}, "sites": [["K", "2a", 0, 0, 0], ["Cu", "4b", 0, 0.5, 0.2337], ["Se", "2a", 0, 0, 0.3454], ["S", "2a", 0, 0, 0.6373]], "relaxed_in": "r²SCAN", "before_relaxation": {"source": "a guess, made by putting other elements into another crystal's structure, and relaxing or resizing it with learned potentials", "space_group": "I4mm", "cell": {"a": 3.857, "c": 13.648}, "sites": [["K", "2a", 0, 0, 0], ["Cu", "4b", 0, 0.5, 0.2329], ["Se", "2a", 0, 0, 0.3447], ["S", "2a", 0, 0, 0.6363]]}}, "values": {"formation_energy_eV_per_atom": -0.675, "energy_above_hull_meV_per_atom": 0, "cohesive_energy_eV_per_atom": 3.5, "band_gap_eV": 0.0, "states_at_fermi_level_per_eV_per_atom": 0.5, "unenhanced_sommerfeld_coefficient_mJ_per_K2_per_mol_of_atoms": 1.18, "density_g_per_cm3": 4.55, "volume_Å3_per_atom": 20.24, "magnetic_order": "none", "dimensions_of_bonding": 3, "is_polar": true, "nearest_neighbours_Å": {"Cu–S": 2.33, "Cu–Se": 2.46, "K–S": 3.31}, "neighbours": {"K": "4 S at 3.31 Å and 4 Se at 3.45 Å [KS₄Se₄ cube]", "Cu": "2 S at 2.33 Å, 2 Se at 2.46 Å and 4 Cu at 2.72 Å [CuS₂Se₂ tetrahedron, angles 103 to 111°]", "Se": "4 Cu at 2.46 Å and 4 K at 3.45 Å", "S": "4 Cu at 2.33 Å and 4 K at 3.31 Å"}, "shortest_distances_of_other_pairs_Å": {"K–Cu": 3.74, "K–K": 3.84}, "lowest_mixture_of_other_formulas": [{"formula": "KCu2S2", "space_group": "I4/mmm", "share_of_atoms": 0.5, "formation_energy_eV_per_atom": -0.7, "structure_is_from": "the Materials Project"}, {"formula": "KCu2Se2", "space_group": "I4/mmm", "share_of_atoms": 0.5, "formation_energy_eV_per_atom": -0.648, "structure_is_from": "the Materials Project"}], "energy_above_that_mixture_meV_per_atom": -1}, "notes_on_the_results": {"notes": ["Through its 2 Se and 2 S, Cu shares edges with 4 Cu, and corners with 4 Cu (Cu–S/Se–Cu 103 to 111°). That count leaves out K.", "The relaxed crystal is itself among the listed phases, one built by analogy with a form of KCu₂TeS.", "No lower state came from starting with parallel or opposed spins."]}, "run_times": {"relaxation_and_ground_state": ["The learned potential PET-MAD, first guess at the structure, which DFT may not use (5 atoms): 8 s on 4 vCPUs (AMD EPYC).", "r²SCAN single point, 12 runs: from 7 s (5 atoms, 392 k-points, light settings) to 31 s (10 atoms, 200 k-points, spin-polarised, light settings) on 4 vCPUs (Intel Xeon), summing to 3.5 min.", "r²SCAN single point (10 atoms, 288 k-points, spin-polarised, light settings): 22 s on 16 vCPUs (Intel Xeon).", "r²SCAN relaxation (5 atoms, 400 k-points, 5 steps): 17 s on 4 vCPUs (Intel Xeon).", "r²SCAN single point with band energies (5 atoms, 400 k-points, bands at 210 k-points): 30 s on 4 vCPUs (Intel Xeon).", "Together these used 24 vCPU-minutes."]}}